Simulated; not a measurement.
{"formula": "SrAg4Ge2", "space_group": "Cmmm", "property": "relaxed structure and formation energy", "method": {"name": "r²SCAN", "program": "dft", "known_error": "On alloys and other crystals with few anions or none in our tests, it missed measured formation enthalpies by 0.05 eV per atom and volumes by 1.5% on average. Its competing phases and elements may have used any of our builds. Put on one zero, their energies agreed within 0.13 meV per atom in nine of ten, but about one magnetic run in fifty ended in another state."}, "notes": ["A learned potential took the relaxation's first steps, and DFT finished it. No distortion of lower symmetry was looked for, except any that an order of spins or orbitals brings, so the crystal may be unstable against one.", "The hull is built from a list of measured and predicted phases of these elements, in the same method. Most of those were relaxed by a learned potential and then loosely by DFT, which in a few left the potential's cell as it was.", "In our tests the cohesive energies of 22 transition metals missed by 0.4 eV per atom on average, and a compound carries its elements' errors in proportion.", "The states at the Fermi level are averaged over about 0.1 eV.", "A label such as Ag1 counts that element's sites, in the structure's order.", "The formation energy is relative to fcc Sr (ferromagnetic in r²SCAN, unlike the real metal; the moments lower that metal by about 8 meV per Sr atom), fcc Ag and diamond Ge.", "Our list of phases has no other structure of this formula, so none was compared."], "structure": {"cell": {"a": 4.442, "b": 14.436, "c": 4.447}, "sites": [["Sr", "2a", 0, 0, 0], ["Ag", "4i", 0, 0.3147, 0], ["Ag", "4j", 0, 0.1848, 0.5], ["Ge", "4j", 0, 0.4139, 0.5]], "relaxed_in": "r²SCAN", "before_relaxation": {"source": "a calculated one from the Alexandria database", "space_group": "Cmmm", "cell": {"a": 4.498, "b": 14.451, "c": 4.509}, "sites": [["Sr", "2a", 0, 0, 0], ["Ag", "4i", 0, 0.3152, 0], ["Ag", "4j", 0, 0.1846, 0.5], ["Ge", "4j", 0, 0.4133, 0.5]]}}, "values": {"formation_energy_eV_per_atom": -0.224, "energy_above_hull_meV_per_atom": 35, "cohesive_energy_eV_per_atom": 3.23, "band_gap_eV": 0.0, "states_at_fermi_level_per_eV_per_atom": 0.33, "unenhanced_sommerfeld_coefficient_mJ_per_K2_per_mol_of_atoms": 0.78, "density_g_per_cm3": 7.74, "volume_Å3_per_atom": 20.37, "magnetic_order": "none", "dimensions_of_bonding": 3, "is_polar": false, "nearest_neighbours_Å": {"Ge–Ge": 2.49, "Ag–Ge": 2.64, "Sr–Ge": 3.38}, "neighbours": {"Sr": "8 Ge at 3.38 Å and 8 Ag (4 at 3.47 and 4 at 3.48 Å)", "Ag1": "2 Ge at 2.64 Å, 8 Ag (2 at 2.90, 2 at 2.91 and 4 at 3.14 Å) and 2 Sr at 3.48 Å", "Ag2": "2 Ge at 2.64 Å (115° apart), 8 Ag (4 at 2.91 and 4 at 3.14 Å) and 2 Sr at 3.47 Å [1 more Ge at 3.31 Å]", "Ge": "1 Ge at 2.49 Å, 4 Ag at 2.64 Å and 4 Sr at 3.38 Å [1 more Ag at 3.31 Å]"}, "lowest_mixture_of_other_formulas": [{"formula": "SrAg2Ge2", "space_group": "I4/mmm", "share_of_atoms": 0.714, "formation_energy_eV_per_atom": -0.362, "structure_is_from": "the Materials Project"}, {"formula": "Ag", "share_of_atoms": 0.286}], "energy_above_that_mixture_meV_per_atom": 35}, "notes_on_the_results": {"notes": ["The relaxed crystal is itself among the listed phases, one from Alexandria.", "No lower state came from starting with parallel spins."]}, "run_times": {"relaxation_and_ground_state": ["The learned potential PET-MAD, first guess at the structure, which DFT may not use (7 atoms): 11 s on 4 vCPUs (AMD EPYC).", "r²SCAN single point, 5 runs (7 atoms): from 9 s (75 k-points, spin-polarised) to 21 s (648 k-points) on 4 vCPUs (AMD EPYC), summing to 73 s.", "r²SCAN relaxation, 2 runs (7 atoms, 4 steps): 9 s (280 k-points) and 9 s (648 k-points) on 16 vCPUs (AMD EPYC).", "r²SCAN single point with band energies (7 atoms, 336 k-points, bands at 261 k-points): 9 s on 16 vCPUs (AMD EPYC).", "Together these used 13 vCPU-minutes."]}}